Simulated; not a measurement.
{"material": "amorphous Ge₂₆As₅Te₄₄Se₂₅", "family": "infrared chalcogenide glasses", "design": {"base": "Te", "second": "As", "second_percent": 5, "third": "Ge", "third_percent": 26, "fourth": "Se", "fourth_percent": 25}, "nominal_atomic_percent": {"As": 5.0, "Ge": 26.0, "Se": 25.0, "Te": 44.0}, "method": "One cell of this glass, which learned potentials quenched from the melt and DFT then relaxed. One cell's values scatter about the glass's. The melts were cooled under a load, which was chosen to bring six trial glasses near their measured densities. So fast a quench leaves more disorder than a real glass has, and the composition may really crystallise or unmix. VASP then calculated the cells in r²SCAN+rVV10 at one k-point, without spin. A cell counts as relaxed if no force is over 0.15 eV/Å. A learned potential proposes how the ions follow a strain or a field, and directions in which it slides are pinned. That can leave one cell's modulus a fifth too high. The moduli are Voigt's averages, an upper bound. Neighbours are counted within 0.4 Å of the sum of their covalent radii but not across four-membered rings, and their means are over the atoms. The mean bond length averages each kind of bond's median. The formation energy is from the elements' crystals and molecules, whose runs had their own cutoff and k-meshes, with no correction. The electrons' responses are plain r²SCAN's. The spectrum is of independent electrons on a finer mesh, with the empty bands raised by HSE06's shift. Tauc's line is fitted where α is 100,000 to 400,000 per cm. The index is at 1550 nm, from that spectrum alone. The index leaves out the defects' absorption, below the Tauc gap or under 0.25 eV in r²SCAN. A nearly gapless cell's index can be a fifth from the others'.", "check_against_measurements": {"summary": "Against measurements on chalcogenide films and glasses, this method's mean error, and its root-mean-square error in a change, were: density 3% low and 4% (32 cases, and 1 with no value); Young's modulus 14% low and 20% (32 cases); index 7% high and 11% (18 cases); dielectric constant κ 4% high and 24% (8 cases, and 2 with no value); Tauc gap 22% low and 29% (27 cases). Over amorphous materials of all sorts, they were 1% high and 2% for 50 bond lengths, and 1% high and 13% for 53 coordination numbers. Between like materials the Tauc gap did no better than predicting no change. There were too few cases to judge dielectric constant κ. No formation energy or thermal conductivity was compared.", "properties": {"density": {"bar": "met", "least_change_taken_as_resolved": "10%"}, "Young's modulus": {"bar": "missed, with an error in a change of 20%, against a bar of 13% and 44% for predicting no change", "least_change_taken_as_resolved": "22%"}, "refractive index": {"bar": "missed, with an error in a change of 11%, against a bar of 3.5% and 22% for predicting no change", "least_change_taken_as_resolved": "13%"}, "mean bond length": {"bar": "missed, with an error in a change of 2.7% among films, against a bar of 2% and 22% for predicting no change", "least_change_taken_as_resolved": "4%"}, "mean coordination number": {"bar": "missed, with an error in a change of 13% (15% among films), against a bar of 10% and 69% for predicting no change", "least_change_taken_as_resolved": "17%"}}, "failed": {"Tauc gap, between like materials": "an error in a change of 29%, against a bar of 9% and 24% for predicting no change"}}, "atoms_in_the_cell": {"As": 4, "Ge": 26, "Se": 25, "Te": 44}, "density_g_per_cm3": 4.908, "youngs_modulus_gpa": 18.535, "mean_coordination": 2.586, "mean_bond_length_angstrom": 2.562, "formation_energy_ev_per_atom": -0.03, "bulk_modulus_gpa": 13.552, "shear_modulus_gpa": 7.285, "failures": [], "structure_from_the_learned_potential": {"cubic_cell_side_angstrom": 14.775, "positions_angstrom": {"As": [[1.132, 5.264, 4.15], [10.947, 12.956, 10.405], [5.619, 0.847, 7.805], [10.042, 12.657, 2.31]], "Ge": [[0.406, 11.448, 12.744], [13.144, 13.239, 11.391], [8.801, 6.293, 10.791], [12.344, 5.294, 10.399], [9.686, 2.788, 2.97], [5.127, 8.667, 2.749], [5.663, 5.748, 11.174], [9.893, 7.595, 12.609], [12.408, 9.84, 2.822], [10.381, 0.54, 11.198], [9.037, 10.483, 12.358], [7.796, 9.399, 4.903], [2.414, 0.567, 6.325], [0.545, 2.899, 0.957], [1.971, 0.499, 2.506], [7.267, 14.397, 0.54], [3.084, 4.032, 13.105], [7.706, 13.296, 11.989], [0.587, 10.494, 4.431], [4.367, 9.805, 4.82], [8.48, 1.653, 6.065], [12.644, 4.683, 6.297], [9.941, 10.425, 5.427], [13.17, 1.672, 9.395], [7.868, 5.325, 5.094], [2.041, 10.632, 0.875]], "Se": [[11.689, 8.913, 4.883], [5.912, 13.621, 13.484], [7.442, 11.266, 10.769], [13.178, 12.351, 13.624], [10.817, 2.077, 9.311], [0.929, 14.599, 4.554], [7.801, 1.591, 3.804], [7.5, 8.718, 2.669], [10.996, 9.445, 11.573], [13.845, 11.714, 3.059], [6.858, 7.601, 10.262], [10.563, 10.417, 1.486], [7.955, 0.465, 10.769], [6.233, 11.045, 5.61], [8.238, 8.805, 13.829], [6.649, 5.037, 3.028], [2.507, 2.836, 2.324], [13.547, 4.008, 2.107], [4.64, 0.463, 5.608], [0.823, 4.323, 13.87], [1.665, 2.787, 6.923], [10.312, 12.647, 4.703], [7.642, 14.515, 7.16], [14.755, 11.753, 10.438], [9.588, 12.609, 13.346]], "Te": [[4.377, 6.135, 3.06], [13.659, 7.806, 1.76], [8.896, 3.274, 0.541], [2.888, 3.057, 10.649], [11.604, 12.709, 7.926], [11.493, 6.146, 14.086], [4.191, 13.965, 2.225], [0.106, 0.321, 0.674], [7.573, 7.417, 6.564], [1.362, 8.533, 2.737], [5.527, 1.534, 1.284], [14.441, 6.696, 5.749], [4.241, 6.335, 13.288], [4.323, 10.249, 8.374], [13.992, 0.919, 11.734], [1.064, 9.127, 13.556], [14.338, 3.17, 4.517], [2.809, 11.867, 4.451], [2.789, 9.435, 10.623], [7.34, 3.736, 7.101], [11.085, 1.498, 6.209], [11.322, 3.935, 12.401], [0.329, 7.407, 9.169], [13.173, 9.114, 8.115], [4.229, 11.289, 12.117], [13.803, 7.11, 11.605], [1.996, 14.062, 8.574], [13.896, 14.764, 7.584], [7.447, 12.29, 2.008], [3.503, 8.186, 6.679], [4.532, 1.885, 13.376], [14.109, 4.062, 8.877], [10.258, 5.131, 4.012], [10.505, 6.222, 8.803], [4.021, 5.143, 9.247], [2.399, 12.997, 13.36], [11.558, 1.055, 3.486], [9.702, 10.492, 7.959], [0.249, 10.778, 7.005], [9.535, 0.716, 14.593], [4.571, 9.755, 0.496], [7.667, 4.113, 11.601], [3.178, 4.506, 5.644], [4.764, 13.625, 9.295]]}}, "structure_relaxed_by_dft": {"cubic_cell_side_angstrom": 14.9, "positions_angstrom": {"As": [[1.245, 5.289, 4.298], [11.033, 13.014, 10.35], [5.715, 0.692, 7.818], [10.182, 12.77, 2.181]], "Ge": [[0.299, 11.794, 12.942], [13.159, 13.42, 11.43], [8.895, 6.306, 10.981], [12.512, 5.435, 10.594], [9.935, 2.771, 3.017], [5.178, 8.712, 2.824], [5.727, 5.789, 11.345], [9.937, 7.696, 12.741], [12.614, 9.968, 2.688], [10.345, 0.493, 11.136], [8.995, 10.577, 12.391], [7.879, 9.431, 4.937], [2.483, 0.555, 6.328], [0.667, 2.982, 1.171], [2.06, 0.433, 2.593], [7.316, 14.516, 0.415], [3.154, 4.167, 13.372], [7.656, 13.399, 11.924], [0.603, 10.306, 4.596], [4.451, 9.889, 4.91], [8.629, 1.628, 6.076], [12.868, 4.825, 6.404], [10.073, 10.442, 5.291], [13.174, 1.854, 9.511], [7.971, 5.306, 5.156], [2.076, 10.776, 0.985]], "Se": [[11.729, 8.888, 4.616], [5.916, 13.804, 13.48], [7.339, 11.303, 10.827], [13.141, 12.691, 13.722], [10.8, 2.133, 9.312], [0.968, 14.69, 4.601], [7.988, 1.644, 3.797], [7.561, 8.786, 2.696], [10.954, 9.542, 11.581], [14.16, 11.699, 3.054], [6.96, 7.575, 10.339], [10.794, 10.586, 1.297], [7.905, 0.402, 10.631], [6.344, 11.047, 5.767], [8.272, 8.937, 13.947], [6.722, 5.043, 3.108], [2.595, 2.783, 2.586], [13.751, 4.055, 2.298], [4.688, 0.737, 5.576], [0.975, 4.531, 14.306], [1.645, 2.748, 7.023], [10.428, 12.672, 4.578], [7.726, 14.562, 7.026], [14.83, 11.918, 10.601], [9.58, 12.755, 13.231]], "Te": [[4.461, 6.156, 3.212], [13.806, 7.798, 1.814], [9.184, 3.335, 0.588], [2.879, 3.146, 10.921], [11.923, 12.908, 7.866], [11.605, 6.304, 14.185], [4.214, 13.899, 2.299], [0.261, 0.432, 0.682], [7.612, 7.426, 6.578], [1.451, 8.543, 2.569], [5.507, 1.402, 1.303], [14.621, 6.816, 5.795], [4.348, 6.455, 13.479], [4.352, 9.802, 8.814], [13.892, 1.028, 11.845], [0.879, 9.445, 13.774], [14.556, 3.207, 4.726], [2.819, 11.874, 4.474], [2.503, 9.537, 11.042], [7.452, 3.698, 7.148], [11.256, 1.502, 6.284], [11.455, 4.056, 12.579], [0.304, 7.575, 9.239], [12.93, 8.939, 8.154], [4.104, 11.434, 12.359], [13.979, 7.274, 11.724], [2.208, 14.058, 8.516], [14.126, 0.218, 7.754], [7.591, 12.339, 1.816], [3.36, 8.295, 6.714], [4.551, 1.97, 13.494], [14.245, 4.202, 9.04], [10.381, 5.121, 4.102], [10.608, 6.262, 8.981], [4.066, 5.132, 9.441], [2.331, 13.334, 13.473], [11.801, 1.03, 3.552], [10.089, 10.631, 7.873], [14.224, 11.105, 7.064], [9.535, 0.808, 14.57], [4.591, 9.814, 0.548], [7.723, 4.153, 11.837], [3.214, 4.502, 5.891], [4.885, 13.166, 8.449]]}}, "run_times": ["melt and quench on a learned NEP in LAMMPS, and an anneal on PET-MAD-S 1.6, 6 runs (99 to 101 atoms): 901 to 1,135 s each on 4 vCPUs (AMD EPYC).", "r²SCAN+rVV10 relaxation in VASP, 6 runs (99 to 101 atoms): 585 to 2,049 s each on 16 vCPUs (AMD EPYC, Intel Xeon).", "r²SCAN response to a field in VASP, with no result: 107 s on 16 vCPUs (AMD EPYC).", "r²SCAN+rVV10 elastic constants in VASP, 6 runs (99 to 101 atoms): 821 to 1,575 s each on 16 vCPUs (AMD EPYC, Intel Xeon).", "HSE06 levels in VASP, 4 runs (99 to 101 atoms): 235 to 271 s each on 16 vCPUs (AMD EPYC).", "r²SCAN optical spectrum in VASP, 4 runs (99 to 101 atoms): 441 to 905 s each on 16 vCPUs (AMD EPYC, Intel Xeon).", "r²SCAN response to a field in VASP, 3 runs (99 to 101 atoms): 1,669 to 3,100 s each on 16 vCPUs (Intel Xeon).", "r²SCAN+rVV10 force constants in VASP, 3 runs (99 to 101 atoms): 530 to 949 s each on 16 vCPUs (AMD EPYC, Intel Xeon)."]}